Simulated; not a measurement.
{"formula": "HfIrAuZn", "space_group": "I-4m2", "property": "optical response and colour of a metal", "method": {"name": "r²SCAN", "program": "dft", "known_error": "In our tests on 21 metals, its reflectance near 633 nm missed the measured one by 4 percentage points in the median, but by 19 to 28 in copper, TiN and AuAl₂, and in an earlier test by 38 in VN."}, "notes": ["The spectrum is that of independent particles, without local fields or spin–orbit coupling. The free electrons' damping isn't calculated, but taken as 0.1 eV. The transitions between bands are smeared by 0.1 eV, and their lifetimes, which would smooth peaks and dips, are left out.", "A reflectance is a flat surface's at normal incidence, and the colour is that of its mirror reflection in daylight. They and ε are means over polarisations. The film is free-standing and has that mean ε, and the sunlight is AM1.5G. The sphere is far smaller than the wavelength, and a value for a range is a mean over photon energy. The dip is the lowest clear local minimum from 390 to 750 nm, and its place is only rough.", "r²SCAN puts the filled d bands of Au too high, so any transitions from them begin too low, in a true metal by some tenths of an eV.", "The lowest plasmon is taken as the first energy at which ε₁ rises through zero with an ε₂ under 2, or under 5 if that zero is sharp. The strongest peak of energy loss can lie far higher. Over 8 eV ε₁ often grazes zero, so the plasmon can be many eV wide, and another zero could have counted. Its energy hasn't been tested against measurement."], "values": {"unscreened_plasma_energy_of_free_electrons_eV": 1.82, "least_unscreened_plasma_energy_over_polarisations_eV": 1.7, "polarisation_of_plasmon_and_onset": "none, as they are those of the mean ε", "lowest_plasmon_eV": 14.29, "interband_onset_eV": null, "reflectance_percent": {"450 nm": 51, "550 nm": 56, "633 nm": 55, "650 nm": 55}, "permittivity_at_633_nm": {"ε1": 4.4, "ε2": 26}, "dip_in_reflectance": {"wavelength_nm": 400, "reflectance_percent": 47}, "interband_ε2": {"0.5 eV": 59, "0.75 eV": 45, "1 eV": 40, "1.25 eV": 34, "1.5 eV": 32, "2 eV": 25, "3 eV": 15, "5 eV": 11}, "colour_CIELAB": {"L*": 79, "a*": -3, "b*": 3, "C*": 5}, "sunlight_absorbed_by_an_opaque_piece_percent": 43, "daylight_through_a_10_nm_film_percent": 18, "width_of_hyperbolic_range_eV": 0.0, "absorption_of_a_small_sphere_in_water_um2_per_um3": {"400 to 700 nm": 12, "700 to 1350 nm": 3.7}, "mean_interband_ε2_from_800_to_2500_nm": 40}, "structure": {"cell": {"a": 4.069, "c": 7.802}, "sites": [["Hf", "2a", 0, 0, 0], ["Ir", "2c", 0, 0.5, 0.25], ["Au", "2d", 0, 0.5, 0.75], ["Zn", "2b", 0, 0, 0.5]], "relaxed_in": "r²SCAN", "starting_structure": "a calculated one from the Alexandria database"}, "ground_state": {"method": "r²SCAN", "program": "dft", "energy_above_hull_meV_per_atom": 100, "magnetic_order": "none"}, "notes_on_the_results": {"notes": ["The free electrons' plasma energy is 1.82 eV (1.9 across c and 1.7 along c). The mean ε₁ first rises through zero at 0.15 eV, but with an ε₂ of 113 that is too damped to count as a plasmon. The lowest zero that is sharp, or has little loss, is the plasmon at 14.29 eV.", "The mean ε₂ of the transitions between bands is already over 1 at 0.3 eV, the lowest energy that is looked at, so no onset is given. A clear window, in which it stays under 1 just above the plasmon, is looked for only where the plasmon lies under 5 eV.", "At 633 nm, by axis, ε is 8.1 + 22i across c and −3.2 + 33i along c. Depending on the polarisation, it reflects 51% across c and 63% along c, a contrast of 12 points.", "The absorption of a small sphere of it in water has no strong, clear peak between 0.5 and 5 eV, but rises to 45 μm² per μm³ by 5 eV. The sphere's plasmon needs ε₁ near −3.5 and a small ε₂.", "From 1.76 eV to 2.59 eV, ε₁ is negative for one polarisation and positive for another, and that is the widest of several such stretches. But to count as hyperbolic it has to be larger in size than ε₂ in both, and no such range is 0.05 eV wide. Within that stretch it comes nearest at 2.29 eV, where ε is 8.1 + 24i across c and −8.6 + 26i along c.", "The remaining notes are on the crystal's structure and ground state.", "Spin–orbit coupling takes the ground state's density of states at the Fermi level from 0.14 to 0.10 per eV per atom."]}, "run_times": {"this_property": ["r²SCAN single point with independent-particle optics (4 atoms, 972 k-points, 486-point k-mesh for the optics, 69 bands, k·p interpolation between the k-points): 53 s on 4 vCPUs (Intel Xeon)."]}}